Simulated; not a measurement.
{"formula": "CaMgSi", "space_group": "P4/nmm", "property": "relaxed structure and formation energy", "method": {"name": "r²SCAN", "program": "dft", "known_error": "On alloys and other crystals with few anions or none in our tests, it missed measured formation enthalpies by 0.05 eV per atom and volumes by 1.5% on average. Its competing phases and elements may have used any of our builds. Put on one zero, their energies agreed within 0.13 meV per atom in nine of ten, but about one magnetic run in fifty ended in another state."}, "notes": ["A learned potential took the relaxation's first steps, and DFT finished it. No distortion of lower symmetry was looked for, except any that an order of spins or orbitals brings, so the crystal may be unstable against one.", "The hull is built from a list of measured and predicted phases of these elements, in the same method. Most of those were relaxed by a learned potential and then loosely by DFT, which in a few left the potential's cell as it was.", "The formation energy is relative to fcc Ca, hcp Mg and diamond Si."], "caution": "Some of these results are doubtful; see the notes after them.", "structure": {"origin_choice": 2, "cell": {"a": 4.381, "c": 7.282}, "sites": [["Ca", "2c", 0.25, 0.25, 0.3455], ["Mg", "2a", 0.75, 0.25, 0], ["Si", "2c", 0.25, 0.25, 0.7692]], "relaxed_in": "r²SCAN", "before_relaxation": {"source": "a calculated one from the Alexandria database", "space_group": "P4/nmm", "origin_choice": 2, "cell": {"a": 4.383, "c": 7.317}, "sites": [["Ca", "2c", 0.25, 0.25, 0.3456], ["Mg", "2a", 0.75, 0.25, 0], ["Si", "2c", 0.25, 0.25, 0.7675]]}}, "values": {"formation_energy_eV_per_atom": -0.479, "energy_above_hull_meV_per_atom": 25, "cohesive_energy_eV_per_atom": 3.3, "band_gap_eV": 0.23, "gap_is_direct": false, "least_direct_gap_eV": 0.27, "density_g_per_cm3": 2.2, "volume_Å3_per_atom": 23.3, "magnetic_order": "none", "dimensions_of_bonding": 3, "is_polar": false, "nearest_neighbours_Å": {"Mg–Si": 2.76, "Ca–Si": 3.09}, "neighbours": {"Ca": "5 Si (1 at 3.09 and 4 at 3.21 Å), 4 Mg at 3.34 Å and 4 Ca at 3.83 Å", "Mg": "4 Si at 2.76 Å, 4 Mg at 3.10 Å and 4 Ca at 3.34 Å", "Si": "4 Mg at 2.76 Å and 5 Ca (1 at 3.09 and 4 at 3.21 Å)"}, "lowest_mixture_of_other_formulas": [{"formula": "Ca3Mg4Si4", "space_group": "Immm", "share_of_atoms": 0.611, "formation_energy_eV_per_atom": -0.426, "structure_is_from": "Alexandria"}, {"formula": "Ca11Mg2Si10", "space_group": "C2/m", "share_of_atoms": 0.256, "formation_energy_eV_per_atom": -0.569, "structure_is_by_analogy": true}, {"formula": "CaMg2", "space_group": "P6_3/mmc", "share_of_atoms": 0.133, "formation_energy_eV_per_atom": -0.131, "structure_is_from": "the Materials Project"}], "energy_above_that_mixture_meV_per_atom": -55}, "measured": ["Measured on CaMgSi (Pnma): band gap 0.26 eV (photoemission).", "Measured on CaMgSi (Pnma): volume 22.93 Å³/atom (296 K, diffraction).", "Measured on CaMgSi (Pnma): volume 22.68 Å³/atom (100 K, diffraction)."], "notes_on_the_results": {"notes": ["With a gap as narrow as this crystal's, r²SCAN can put the wrong valley lowest, as it does in Ge.", "The crystal lies 25 meV per atom above another structure of this formula, a measured one (COD 4000954) in space group Pnma. That structure has a formation energy of −0.503 eV per atom and 22.8 Å³ per atom, and is listed with 12 atoms in its primitive cell. On its own mesh of k-points, that structure's gap is 0.1 eV in r²SCAN (a full calculation, which looks between those k-points, may find it up to 1 eV narrower, or closed).", "The relaxed crystal is itself among the listed phases, one built by analogy with a form of BaMgSi.", "No moments survive from a start with parallel spins.", "The band gap is indirect, from Z to Γ. The least direct gap lies at Γ.", "In r²SCAN, a gap as narrow as this crystal's is often half the real one, or less."]}, "run_times": {"relaxation_and_ground_state": ["The learned potential PET-MAD, first guess at the structure, which DFT may not use (6 atoms): 13 s on 4 vCPUs (AMD EPYC).", "r²SCAN single point, 4 runs (6 atoms): from 5 s (96 k-points, light settings) to 13 s (64 k-points, spin-polarised) on 4 vCPUs (Intel Xeon), summing to 35 s.", "r²SCAN relaxation (6 atoms, 128 k-points, 5 steps): 12 s on 4 vCPUs (Intel Xeon).", "r²SCAN single point with band energies, 4 runs (6 atoms, 150 k-points): from 5 s (bands at 11 k-points) to 13 s (bands at 12 k-points) on 4 vCPUs (Intel Xeon), summing to 39 s.", "Together these used 6.6 vCPU-minutes."]}}